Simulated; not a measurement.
{"formula": "KLiPu2Cl8", "space_group": "P2/m", "property": "orbital make-up of the electronic states", "method": {"name": "r²SCAN+U (U = 1 eV on Pu), with Löwdin's projections of the states", "program": "dft", "known_error": "We haven't tested it with a U on an f shell, and without a U another choice of orbitals often changes a share by 10 to 60% of itself, and typically moves a centre by 0.1 eV, or by 0.3 for an early metal's d and 0.7 for a metal's p."}, "notes": ["The DFT code projects the states on free atoms' orbitals, made orthogonal by Löwdin's method, and our own script averages over energy, so counts and shares are approximate.", "A shell's centre is the mean energy of the middle 80% of its filled states, over all its element's atoms, and its marks are the means around their 10% and 90% points. Its count includes its share of the bonds, so a formally empty shell has one too.", "Energies are from the valence-band top, and states are counted down to −12 eV, or −17 for K 3p, Pu 6d and Cl 3p. A shell may have gaps between its marks, so its centre is a mean and needn't be a level. Weight in a distant band can pull a mark far out, and the centre too.", "The U lowers the filled states of the shell that it acts on and raises the empty ones, so these figures depend on its size.", "In reality the 5f states of Pu are much changed by spin–orbit coupling and by correlation, which are left out, so their figures are only a rough guide.", "The shares of the highest filled and the lowest empty state are means over any states that are degenerate with them. Those within 0.3 eV can differ, since a flatter band nearby can outweigh that state.", "The rest of the states lies in shells that aren't named, such as most elements' outer s, or in no orbital, as between the atoms. Most metals' empty p shells aren't projected on, so their neighbours' counts and shares take in part of that weight.", "The d shell of Pu is wide enough to take in part of the neighbours' states, so its weight in the filled states can be too high.", "The remaining notes are on the crystal's structure and ground state.", "With spin–orbit coupling a gap in r²SCAN+U is usually too narrow, so it needn't be nearer the real one than the gap without.", "r²SCAN+U can choose the wrong magnetic order, or give one to a crystal that really has none."], "caution": "The crystal's structure or ground state is in some doubt; see the notes after the results.", "values": {"filled_shells": {"K 3p": {"electrons_per_atom": 6.0, "centre_eV": -12.19, "lower_mark_eV": -12.2, "upper_mark_eV": -12.1}, "Pu 6d": {"electrons_per_atom": 1.7, "centre_eV": null, "lower_mark_eV": null, "upper_mark_eV": -2.3}, "Pu 5f": {"electrons_per_atom": 5.2, "centre_eV": -0.49, "lower_mark_eV": -2.1, "upper_mark_eV": 0.0}, "Cl 3p": {"electrons_per_atom": 5.5, "centre_eV": -2.52, "lower_mark_eV": -3.6, "upper_mark_eV": -1.6}}, "shares_within_0.3_eV_of_the_valence_band_top_percent": {"Pu 5f": 91, "Cl 3p": 8, "the rest": 1}, "shares_within_0.3_eV_of_the_conduction_band_bottom_percent": {"Pu 5f": 92, "Cl 3p": 6, "the rest": 1}, "shares_of_the_highest_filled_state_percent": {"Pu 5f": 99, "Cl 3p": 1}, "shares_of_the_lowest_empty_state_percent": {"Pu 5f": 95, "Cl 3p": 4, "the rest": 1}}, "structure": {"cell": {"a": 6.392, "b": 8.6, "c": 6.57, "beta": 94.36}, "sites": [["K", "1a", 0, 0, 0], ["Li", "1b", 0, 0.5, 0], ["Pu", "2l", 0.5, 0.2589, 0.5], ["Cl", "2m", 0.2864, 0, 0.6393], ["Cl", "2n", 0.2775, 0.5, 0.6605], ["Cl", "4o", 0.2314, 0.284, 0.1686]], "relaxed_in": "r²SCAN+U (U = 1 eV on Pu)", "starting_structure": "a calculated one from the Alexandria database"}, "ground_state": {"method": "r²SCAN+U", "program": "dft", "energy_above_hull_meV_per_atom": 68, "magnetic_order": "antiferromagnetic"}, "notes_on_the_results": {"notes": ["Part of Pu 6d lies far down, among the s bands, which pull its lower mark down to −14.9 eV, and can pull its centre too, which comes out at −5.56 eV, so neither is given as a value.", "The highest energy at which K 3p holds most of the states is −12.06 eV, and the next band begins 7.90 eV above that.", "The remaining notes are on the crystal's structure and ground state.", "The ground state's moments on plutonium are the spins alone, without the orbital moments that spin–orbit coupling brings. The real moments on plutonium, and their order, may be quite different, or they may vanish.", "The electrons with a U may settle in several states, and this is the lowest that a search found in this cell."]}, "run_times": {"this_property": ["r²SCAN+U single point with density of states (12 atoms, 48 k-points, 567-point k-mesh for the density of states, spin-polarised): 2.4 min on 16 vCPUs (Intel Xeon)."]}}